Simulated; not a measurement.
{"formula": "V2C", "space_group": "Pbcn", "property": "relaxed structure and ground state", "method": {"name": "RPBE", "program": "dft", "in_general": "The crystal is relaxed with density functional theory in a plane-wave PAW code, using RPBE, a GGA functional, with spin. DFT starts from a learned potential's guess (PET-MAD or PET-OMat) where that lies near the starting structure, and from the starting structure too where the guess goes far. A few collinear magnetic orders are tried wherever a moment survives, and the relaxation keeps the starting symmetry unless such an order lowers it. All this is at 0 K, for perfectly ordered crystals, without zero-point energy, spin–orbit coupling, a Hubbard U or long-range dispersion forces."}, "structure": {"cell": {"a": 4.576, "b": 5.765, "c": 5.059}, "sites": [["V", "8d", 0.2463, 0.118, 0.0767], ["C", "4c", 0, 0.3727, 0.25]], "relaxed_in": "RPBE", "starting_structure": "a measured one from the Crystallography Open Database", "before_relaxation": {"space_group": "Pbcn", "cell": {"a": 4.567, "b": 5.744, "c": 5.026}, "sites": [["V", "8d", 0.247, 0.132, 0.079], ["C", "4c", 0, 0.38, 0.25]]}}, "values": {"volume_Å3_per_atom": 11.12, "density_g_per_cm3": 5.67, "formation_energy_eV_per_atom": -0.468, "band_gap_eV": 0.0, "magnetic_order": "none"}, "measured": ["Measured at an unlisted temperature: a = 4.567 Å, b = 5.744 Å and c = 5.026 Å (Dopovidi Akademii Nauk Ukrains'koi RSR, Seriya A: Fiziko-Matematichni Ta Tekhnichni Nauki 41, 387, 1979; COD 1533881). The relaxed volume is 1.2% larger. In the measured cell, the relaxed fractional coordinates put every atom within 0.09 Å of its measured place."], "notes_on_the_results": {"notes": ["Relaxed V₂C: space group Pbcn, 12 atoms in the primitive cell, 11.12 Å³ per atom, 5.67 g/cm³", "Neighbours: V has 3 C (1 at 2.02, 1 at 2.03 and 1 at 2.05 Å) and 12 V at 2.74 to 2.95 Å. C has 6 V (2 at 2.02, 2 at 2.03 and 2 at 2.05 Å) [CV₆ octahedron].", "Formation energy: −0.468 eV per atom, from bcc V (space group Im-3m) and graphite (space group P6_3/mmc).", "Magnetism: no moments. No lower state came from starting with parallel or opposed spins.", "Band gap (RPBE): none, so it is a metal. The density of states at the Fermi level, averaged over about 0.1 eV, is 0.53 per eV per atom."]}, "run_times": {"this_calculation": ["RPBE single point, 11 runs (12 atoms): from 6 s (240 k-points, light settings) to 18 s (240 k-points, spin-polarised, light settings) on 4 vCPUs (AMD EPYC), summing to 2.3 min.", "RPBE relaxation (12 atoms, 300 k-points, 7 steps): 9 s on 16 vCPUs (Intel Xeon).", "RPBE single point with band energies (12 atoms, 336 k-points, bands at 270 k-points): 6 s on 16 vCPUs (AMD EPYC).", "Together these used 13 vCPU-minutes."]}}